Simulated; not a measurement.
{"formula": "BiCoSe", "space_group": "P2_13", "property": "point defect", "of": {"defect": "S on Se's site"}, "method": {"name": "HSE06 supercell at one k-point, with the atoms held where r²SCAN left them after a search in PBEsol, and corrected for its size", "program": "VASP 6.6.1, with our DFT code for the band gap and the permittivities, and pydefect 0.10.1 for the correction"}, "notes": ["Charges from +2 to −2 were calculated, in a supercell of 48 atoms whose images lie 10.6 Å apart. There, at one mean-value k-point, away from Γ, VASP relaxed 15 defect structures with PBEsol, and then, with r²SCAN, the best at each charge that the defect held. A relaxation stops, often at its first step in the second functional, once it is predicted to gain under 4 meV more in the first or 8 meV in the second, and that gain is counted. One that runs out of steps may have up to 50 meV left. The size correction (after Kumagai and Oba) uses a static permittivity of 35, from our DFT code's perturbation theory with r²SCAN. That functional gives this crystal a direct gap of only 0.54 eV, so the permittivity is a rough one, from a coarse k-mesh that avoids the points of high symmetry.", "An electron that might trap itself beside it wasn't sought. Only the nearest neighbours are listed, so longer bonds may be left out.", "HSE06 may make the gap of a non-magnetic compound of Co far too wide, as it does pyrite's by over 1 eV, so levels may lie nearer one edge or both than is given.", "The remaining notes are on the crystal's structure and ground state.", "Without spin–orbit coupling, the gap in r²SCAN of a compound of Pb, Bi or Po can be far wider than the real one, as it is in PbTe and Bi₂Te₃.", "With spin–orbit coupling a gap in r²SCAN is usually too narrow, so it needn't be nearer the real one than the gap without.", "r²SCAN puts the magnetic metals Cr, Fe and Co too low in energy beside many of their compounds, so this crystal's energy above the hull may be too high."], "caution": "The crystal's structure or ground state is in some doubt; see the notes after the results.", "values": {"host_band_gap_eV": 0.82, "stable_charges": [0], "transition_levels": []}, "structure": {"cell": {"a": 6.133}, "sites": [["Bi", "4a", 0.3658, 0.3658, 0.3658], ["Co", "4a", 0.0172, 0.0172, 0.0172], ["Se", "4a", 0.6257, 0.6257, 0.6257]], "relaxed_in": "r²SCAN", "starting_structure": "a calculated one from the Alexandria database"}, "ground_state": {"method": "r²SCAN", "program": "our DFT code", "energy_above_hull_meV_per_atom": 115, "magnetic_order": "none"}, "notes_on_the_results": {"notes": ["VASP then ran HSE06 on one of the defect's structures and on the perfect cell, with the atoms held. Those are the states that were stable in r²SCAN or might become so, and the hybrid hasn't tested any other charge. The valence-band top is the perfect cell's highest level, moved by r²SCAN's step from its k-point to the true top, and the gap of 0.8 eV is HSE06's by our DFT code. These values leave out spin–orbit coupling, which narrows the ground state's gap by 0.11 eV.", "The defect is neutral at every Fermi level, with no level found in the gap. No positive state was found to be stable in the gap. No negative state was found to be stable in the gap.", "Counting from the valence-band top, the study from r²SCAN's energies, in the same gap, has no level in the gap.", "At a charge of 0, it has 3 Co at 2.36 to 2.40 Å and 1 Bi at 2.70 Å, where Se had 3 Co at 2.45 Å and 1 Bi at 2.76 Å.", "The remaining notes are on the crystal's structure and ground state.", "Learned potentials relaxed some other structures of this formula and put them higher, and DFT didn't calculate them, so one may still be lower."], "on_the_method": {"known_error": "This sort of defect wasn't checked systematically, but donors' levels deeper than 0.1 eV were 0.3 eV from measured ones on average, and anion vacancies' 0.5 eV."}}, "run_times": {"this_property": ["Our DFT code, HSE06 single point with band energies (12 atoms, 54 k-points, bands at 3 k-points): 2.3 min on 16 vCPUs (Intel Xeon).", "Our DFT code, HSE06 single point (12 atoms, 54 k-points): 58 s on 16 vCPUs (Intel Xeon).", "Our DFT code, r²SCAN single point with band energies (12 atoms, 5×5×5 k-mesh, bands at 4 k-points): 24 s on 4 vCPUs (Intel Xeon).", "Our DFT code, r²SCAN DFPT permittivity and Born charges with their ground state (12 atoms, 32 k-points): 28 min on 4 vCPUs (Intel Xeon).", "Our DFT code, r²SCAN DFPT Γ-point phonons with their ground state (12 atoms, 32 k-points): 23 min on 16 vCPUs (Intel Xeon).", "pydefect, finite-size charge corrections, 12 runs: 2 to 3 s each on 4 vCPUs (AMD EPYC), summing to 27 s.", "Its runs, timed or not, include those on the perfect crystal, and the semilocal search for the defect's structures."]}}